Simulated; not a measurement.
{"formula": "Ba3Cr2NbO9", "space_group": "P-3m1", "property": "magnetic ground state among collinear orders", "method": {"name": "r²SCAN+U (U = 1 eV on Cr)", "program": "dft", "known_error": "On oxides and halides with a U in our tests, it told rightly whether a magnet has a net moment or is an antiferromagnet in 158 of 184, missed measured ordered moments by 0.3 μB on average, and gave an order to 10 of 11 that really have none. Its competing phases and elements may have used any of our builds. Put on one zero, their energies agreed within 0.13 meV per atom in nine of ten, but about one magnetic run in fifty ended in another state."}, "notes": ["The moments are spins alone, and a site's is that within a sphere whose radius is about 0.4 of its atom's shortest bond.", "A label such as O1 counts that element's sites, in the structure's order."], "caution": "Some of these results are doubtful; see the notes after them.", "values": {"magnetic_order": "antiferromagnetic", "kind_of_order_is_decided_in_this_method": false, "net_moment_μB_per_formula_unit": 0.0, "site_moments_μB": {"Cr": [2.1, -2.1], "O1": [0.07, -0.07, 0.0]}, "list_of_orders": [{"order": "spins opposed in 2/3 of the Cr–Cr pairs at 3.93 Å, 1/3 at 5.74 Å and none at 6.88 Å", "energy_meV_per_magnetic_atom": -27}, {"order": "the ground state's order (spins opposed in 1/3 of the Cr–Cr pairs at 3.93 Å, 2/3 at 5.74 Å and all at 6.88 Å)", "energy_meV_per_magnetic_atom": -26}, {"order": "spins opposed in 2/3 of the Cr–Cr pairs at 3.93 Å, 2/3 at 5.74 Å and none at 6.88 Å", "energy_meV_per_magnetic_atom": -24}, {"order": "spins opposed in 1/3 of the Cr–Cr pairs at 3.93 Å, 2/3 at 5.74 Å and 2/3 at 6.88 Å", "energy_meV_per_magnetic_atom": -24}, {"order": "parallel spins", "energy_meV_per_magnetic_atom": 0}, {"order": "spins opposed in all of the Cr–Cr pairs at 3.93 Å, all at 5.74 Å and all at 6.88 Å", "energy_meV_per_magnetic_atom": 19.8}]}, "structure": {"cell": {"a": 5.645, "c": 6.922}, "sites": [["Ba", "1a", 0, 0, 0], ["Ba", "2d", "1/3", "2/3", 0.3263], ["Cr", "2d", "1/3", "2/3", 0.8421], ["Nb", "1b", 0, 0, 0.5], ["O", "3e", 0.5, 0, 0], ["O", "6i", 0.1671, 0.8329, 0.6671]], "relaxed_in": "r²SCAN+U (U = 1 eV on Cr)", "starting_structure": "a calculated one from the Alexandria database"}, "ground_state": {"method": "r²SCAN+U", "program": "dft", "energy_above_hull_meV_per_atom": 46}, "notes_on_the_results": {"notes": ["By their coarse meshes of k-points, the list's energies can be several meV off.", "The magnetic order is undecided, since the states that were compared may fill their orbitals differently. The values are for the one that ends lowest. Spins are opposed in 1/3 of the Cr–Cr pairs at 3.92 Å and in 2/3 at 5.64 Å. The spins form alternating (011) layers, 4.0 Å apart. The pairs that O bridges at over 140° are Cr–O–Cr at 3.92 Å (180°), 1/3 opposed.", "This is the lowest state found from 14 collinear starts. The list's distances and energies, per Cr, are from rougher runs with fewer k-points, on the structure to which parallel spins first relaxed. With the two compared states relaxed and with the full k-points, this state lies 31 meV per Cr below parallel spins. The order that is lowest in the list ends 2.1 meV per Cr above this one. The list leaves out further states, from −23 up.", "This order drops a symmetry axis through the Cr ions, whose partly filled d level can then take a filling of its orbitals that parallel spins may have missed. So its difference from parallel spins may not be a coupling of the spins, and the order is in doubt.", "Parallel spins gain 7.7 meV per Cr on leaving the crystal's symmetry, under which the electrons share a degenerate level's orbitals equally. That comes from filling some of those orbitals rather than others, together with the distortion, and mostly from the filling if the atoms hardly move. The comparison of the orders allows for it.", "In its magnetic order, a distortion strains the crystal by up to 0.9% and shifts atoms by up to 0.03 Å, which is averaged out in the structure that is given. Before that averaging, Cr has 6 O at 1.95 to 2.06 Å.", "The electrons with a U may settle in several states, and this is the lowest that a search found in this cell.", "The ground state's Fermi level lies about 0.3 eV below a gap of about 1.4 eV, with 2 holes between them for every 30 atoms.", "The crystal comes out as a metal with its U, which suits insulators: a U favours moments, and an order of charges or orbitals that would open a gap can be missed."]}}